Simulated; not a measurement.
{"series": "Crystals in I4/mmm with 1+2 Ga and 1 X in the primitive cell: Hall coefficients", "what_changes": "the element X, and at times its site or the structure's type", "about": "These values are gathered from the members' own records, and the series may have further members that aren't given here. A pair of members is compared in the methods that have both. The methods disagree on it if two put it in opposite orders, each by more than any stated margin, and it's otherwise too close to tell if one is within that margin. Signs are counted likewise. A percentage is null where the mean size is within the margin. Agreement between methods doesn't show that they're right.", "quantities": [{"quantity": "the mean weak-field Hall coefficient at 295 K, for equal mean free paths, in 1e-10 m³/C", "methods_and_checks": ["Plane-wave PAW DFT, on perfect crystals at zero pressure, some of which may really be disordered, or stable only at another pressure or temperature. The main method is r²SCAN. Every method takes the main one's 0 K lattice. The transport is semiclassical, and the scattering isn't calculated: all states are assumed to have equal paths. The mean is a third of the Hall tensor's trace, and is negative for electrons. Our Hall coefficients missed their lab check, which was fixed beforehand for equal paths. In 15 nonmagnetic compounds at room temperature, two of them silicides and none an aluminide, the main method's differed from the measured ones by a median 59%, with one sign wrong, and 5 of 14 elements' signs were wrong too. For equal times the compounds' differed by 57%, with no sign wrong. With the phonons' own scattering they differed by 39%, with no sign wrong, in the 14 that gave a value. Most of the measurements are of films or were read off figures, and three doubtful ones were left out. Other studies of three of our worst misses, which we looked for only afterwards, differ from those used by up to tenfold and lie nearer to ours, so these figures may overstate our errors up to twofold."], "members": [{"member": "TiGa3 (I4/mmm)", "note": "For a field along at least one axis, the Hall coefficient's sign depends on the scattering.", "r²SCAN": 2.22, "PBEsol": 2.19, "LAK": 2.22, "HSE06": 2.23, "r²SCAN with spin–orbit coupling": 2.21}, {"member": "NbGa3 (I4/mmm)", "note": "In r²SCAN its bands' parts of the mean Hall coefficient for equal paths nearly cancel, so unequal scattering could change even its sign.", "r²SCAN": 4.14, "PBEsol": -0.127, "LAK": 7.38, "HSE06": 4.83, "r²SCAN with spin–orbit coupling": -1.08}, {"member": "HfGa3 (I4/mmm)", "note": "The mean Hall coefficient's sign depends on the scattering: r²SCAN's for equal paths is the opposite of that for equal times and the phonons' own scattering in RPBE, and so may be wrong.", "r²SCAN": 2.34, "PBEsol": 2.2, "LAK": 2.35, "HSE06": 2.32, "r²SCAN with spin–orbit coupling": 2.34}, {"member": "TaGa3 (I4/mmm)", "note": "The mean Hall coefficient's sign depends on the scattering: r²SCAN's for equal paths is the opposite of that for the phonons' own scattering in r²SCAN and PBEsol, and so may be wrong. In r²SCAN its bands' parts of the mean Hall coefficient for equal paths nearly cancel, so unequal scattering could change even its sign.", "r²SCAN": -5.42, "PBEsol": -9.67, "LAK": -0.472, "HSE06": 0.122, "r²SCAN with spin–orbit coupling": -18.3}], "agreement": {"margin": 0.05, "all methods": {"on_each_member's_sign": {"agree": 2, "disagree": 2}, "on_each_pair's_order": {"agree": 3, "disagree": 2, "too_close_to_tell": 1}}, "PBEsol against r²SCAN": {"on_each_member's_sign": {"agree": 3, "disagree": 1}, "on_each_pair's_order": {"agree": 3, "disagree": 2, "too_close_to_tell": 1}, "mean_difference": -2.17, "mean_absolute_difference_as_percent_of_the_mean_size": 61.5, "mean_absolute_difference_in_changes_between_members_as_percent_of_their_mean_size": 58.4}, "LAK against r²SCAN": {"on_each_member's_sign": {"agree": 4, "disagree": 0}, "on_each_pair's_order": {"agree": 6, "disagree": 0}, "mean_difference": 2.05, "mean_absolute_difference_as_percent_of_the_mean_size": 58.1, "mean_absolute_difference_in_changes_between_members_as_percent_of_their_mean_size": 62.8}, "HSE06 against r²SCAN": {"on_each_member's_sign": {"agree": 3, "disagree": 1}, "on_each_pair's_order": {"agree": 6, "disagree": 0}, "mean_difference": 1.56, "mean_absolute_difference_as_percent_of_the_mean_size": 44.3, "mean_absolute_difference_in_changes_between_members_as_percent_of_their_mean_size": 60.3}, "r²SCAN with spin–orbit coupling against r²SCAN": {"on_each_member's_sign": {"agree": 3, "disagree": 1}, "on_each_pair's_order": {"agree": 4, "disagree": 2}, "mean_difference": -4.53, "mean_absolute_difference_as_percent_of_the_mean_size": 128.3, "mean_absolute_difference_in_changes_between_members_as_percent_of_their_mean_size": 152.3}}}, {"quantity": "the mean weak-field Hall coefficient at 295 K, for equal relaxation times, in 1e-10 m³/C", "methods_and_checks": ["Plane-wave PAW DFT, on perfect crystals at zero pressure, some of which may really be disordered, or stable only at another pressure or temperature. The main method is r²SCAN. Every method takes the main one's 0 K lattice. The transport is semiclassical, and the scattering isn't calculated: all states are assumed to have equal times. The mean is a third of the Hall tensor's trace, and is negative for electrons. Our Hall coefficients missed their lab check, which was fixed beforehand for equal paths. In 15 nonmagnetic compounds at room temperature, two of them silicides and none an aluminide, the main method's differed from the measured ones by a median 59%, with one sign wrong, and 5 of 14 elements' signs were wrong too. For equal times the compounds' differed by 57%, with no sign wrong. With the phonons' own scattering they differed by 39%, with no sign wrong, in the 14 that gave a value. Most of the measurements are of films or were read off figures, and three doubtful ones were left out. Other studies of three of our worst misses, which we looked for only afterwards, differ from those used by up to tenfold and lie nearer to ours, so these figures may overstate our errors up to twofold."], "members": [{"member": "TiGa3 (I4/mmm)", "note": "For a field along at least one axis, the Hall coefficient's sign depends on the scattering.", "r²SCAN": -0.043, "PBEsol": -0.124, "LAK": -0.01, "HSE06": -0.007, "r²SCAN with spin–orbit coupling": -0.046}, {"member": "NbGa3 (I4/mmm)", "note": "In r²SCAN its bands' parts of the mean Hall coefficient for equal paths nearly cancel, so unequal scattering could change even its sign.", "r²SCAN": 2.02, "PBEsol": -2.69, "LAK": 1.2, "HSE06": -1.99, "r²SCAN with spin–orbit coupling": 2.08}, {"member": "HfGa3 (I4/mmm)", "note": "The mean Hall coefficient's sign depends on the scattering: r²SCAN's for equal paths is the opposite of that for equal times and the phonons' own scattering in RPBE, and so may be wrong.", "r²SCAN": -0.192, "PBEsol": -0.278, "LAK": -0.16, "HSE06": -0.228, "r²SCAN with spin–orbit coupling": -0.101}, {"member": "TaGa3 (I4/mmm)", "note": "The mean Hall coefficient's sign depends on the scattering: r²SCAN's for equal paths is the opposite of that for the phonons' own scattering in r²SCAN and PBEsol, and so may be wrong. In r²SCAN its bands' parts of the mean Hall coefficient for equal paths nearly cancel, so unequal scattering could change even its sign.", "r²SCAN": -3.42, "PBEsol": -10.0, "LAK": 2.98, "HSE06": -0.486, "r²SCAN with spin–orbit coupling": -5.71}], "agreement": {"margin": 0.05, "all methods": {"on_each_member's_sign": {"agree": 1, "disagree": 2, "too_close_to_tell": 1}, "on_each_pair's_order": {"agree": 1, "disagree": 5}}, "PBEsol against r²SCAN": {"on_each_member's_sign": {"agree": 2, "disagree": 1, "too_close_to_tell": 1}, "on_each_pair's_order": {"agree": 4, "disagree": 2}, "mean_difference": -2.86, "mean_absolute_difference_as_percent_of_the_mean_size": 201.9, "mean_absolute_difference_in_changes_between_members_as_percent_of_their_mean_size": 146.5}, "LAK against r²SCAN": {"on_each_member's_sign": {"agree": 2, "disagree": 1, "too_close_to_tell": 1}, "on_each_pair's_order": {"agree": 3, "disagree": 3}, "mean_difference": 1.41, "mean_absolute_difference_as_percent_of_the_mean_size": 128.4, "mean_absolute_difference_in_changes_between_members_as_percent_of_their_mean_size": 131.5}, "HSE06 against r²SCAN": {"on_each_member's_sign": {"agree": 2, "disagree": 1, "too_close_to_tell": 1}, "on_each_pair's_order": {"agree": 3, "disagree": 3}, "mean_difference": -0.269, "mean_absolute_difference_as_percent_of_the_mean_size": 123.6, "mean_absolute_difference_in_changes_between_members_as_percent_of_their_mean_size": 126.9}, "r²SCAN with spin–orbit coupling against r²SCAN": {"on_each_member's_sign": {"agree": 3, "disagree": 0, "too_close_to_tell": 1}, "on_each_pair's_order": {"agree": 6, "disagree": 0}, "mean_difference": -0.535, "mean_absolute_difference_as_percent_of_the_mean_size": 43.1, "mean_absolute_difference_in_changes_between_members_as_percent_of_their_mean_size": 43.8}}}, {"quantity": "the mean weak-field Hall coefficient at 295 K, for the phonons' own scattering, in 1e-10 m³/C", "methods_and_checks": ["Plane-wave PAW DFT, on perfect crystals at zero pressure, some of which may really be disordered, or stable only at another pressure or temperature. The main method is r²SCAN. The linearised Boltzmann equation was solved at 295 K, at each functional's own 0 K lattice and without spin–orbit coupling, with harmonic phonons and their couplings from density-functional perturbation theory. It leaves out thermal expansion, anharmonicity, defects and all other scattering. The mean is a third of the Hall tensor's trace, and is negative for electrons. Our Hall coefficients missed their lab check, which was fixed beforehand for equal paths. In 15 nonmagnetic compounds at room temperature, two of them silicides and none an aluminide, the main method's differed from the measured ones by a median 59%, with one sign wrong, and 5 of 14 elements' signs were wrong too. For equal times the compounds' differed by 57%, with no sign wrong. With the phonons' own scattering they differed by 39%, with no sign wrong, in the 14 that gave a value. Most of the measurements are of films or were read off figures, and three doubtful ones were left out. Other studies of three of our worst misses, which we looked for only afterwards, differ from those used by up to tenfold and lie nearer to ours, so these figures may overstate our errors up to twofold."], "members": [{"member": "TiGa3 (I4/mmm)", "r²SCAN": 0.518, "PBEsol": 0.422, "RPBE": 0.454}, {"member": "NbGa3 (I4/mmm)", "r²SCAN": 15.5, "PBEsol": 13.1, "RPBE": 15.2}, {"member": "HfGa3 (I4/mmm)", "note": "With the phonons' scattering, the methods disagree on the mean Hall coefficient's sign.", "r²SCAN": 0.224, "PBEsol": 0.142, "RPBE": -0.167}, {"member": "TaGa3 (I4/mmm)", "r²SCAN": 10.9, "PBEsol": 5.28, "RPBE": 0.009}], "agreement": {"margin": 0.05, "all methods": {"on_each_member's_sign": {"agree": 2, "disagree": 1, "too_close_to_tell": 1}, "on_each_pair's_order": {"agree": 5, "disagree": 1}}, "PBEsol against r²SCAN": {"on_each_member's_sign": {"agree": 4, "disagree": 0}, "on_each_pair's_order": {"agree": 6, "disagree": 0}, "mean_difference": -2.05, "mean_absolute_difference_as_percent_of_the_mean_size": 30.2, "mean_absolute_difference_in_changes_between_members_as_percent_of_their_mean_size": 33.7}, "RPBE against r²SCAN": {"on_each_member's_sign": {"agree": 2, "disagree": 1, "too_close_to_tell": 1}, "on_each_pair's_order": {"agree": 5, "disagree": 1}, "mean_difference": -2.91, "mean_absolute_difference_as_percent_of_the_mean_size": 42.9, "mean_absolute_difference_in_changes_between_members_as_percent_of_their_mean_size": 57.9}}}, {"quantity": "the transverse magnetoresistance at 295 K, in 10 T and for a path of 10 nm, in %", "methods_and_checks": ["Plane-wave PAW DFT, on perfect crystals at zero pressure, some of which may really be disordered, or stable only at another pressure or temperature. The main method is r²SCAN. Every method takes the main one's 0 K lattice. The transport is semiclassical, and the scattering isn't calculated: all states are assumed to have equal paths. It's a mean over three axes at right angles, and has no lab check."], "members": [{"member": "TiGa3 (I4/mmm)", "r²SCAN": 0.53, "PBEsol": 0.54, "LAK": 0.51, "HSE06": 0.52, "r²SCAN with spin–orbit coupling": 0.52}, {"member": "NbGa3 (I4/mmm)", "r²SCAN": 3.3, "PBEsol": 3.3, "LAK": 3.5, "HSE06": 2.7, "r²SCAN with spin–orbit coupling": 2.7}, {"member": "HfGa3 (I4/mmm)", "r²SCAN": 0.62, "PBEsol": 0.67, "LAK": 0.61, "HSE06": 0.6, "r²SCAN with spin–orbit coupling": 0.58}, {"member": "TaGa3 (I4/mmm)", "r²SCAN": 3.8, "PBEsol": 4.4, "LAK": 3.4, "HSE06": 3.2, "r²SCAN with spin–orbit coupling": 3.5}], "agreement": {"margin": 0.01, "all methods": {"on_each_member's_sign": {"agree": 4, "disagree": 0}, "on_each_pair's_order": {"agree": 5, "disagree": 1}}, "PBEsol against r²SCAN": {"on_each_member's_sign": {"agree": 4, "disagree": 0}, "on_each_pair's_order": {"agree": 6, "disagree": 0}, "mean_difference": 0.165, "mean_absolute_difference_as_percent_of_the_mean_size": 8.0, "mean_absolute_difference_in_changes_between_members_as_percent_of_their_mean_size": 14.7}, "LAK against r²SCAN": {"on_each_member's_sign": {"agree": 4, "disagree": 0}, "on_each_pair's_order": {"agree": 5, "disagree": 1}, "mean_difference": -0.0575, "mean_absolute_difference_as_percent_of_the_mean_size": 7.6, "mean_absolute_difference_in_changes_between_members_as_percent_of_their_mean_size": 14.5}, "HSE06 against r²SCAN": {"on_each_member's_sign": {"agree": 4, "disagree": 0}, "on_each_pair's_order": {"agree": 6, "disagree": 0}, "mean_difference": -0.307, "mean_absolute_difference_as_percent_of_the_mean_size": 14.9, "mean_absolute_difference_in_changes_between_members_as_percent_of_their_mean_size": 18.8}, "r²SCAN with spin–orbit coupling against r²SCAN": {"on_each_member's_sign": {"agree": 4, "disagree": 0}, "on_each_pair's_order": {"agree": 6, "disagree": 0}, "mean_difference": -0.237, "mean_absolute_difference_as_percent_of_the_mean_size": 11.5, "mean_absolute_difference_in_changes_between_members_as_percent_of_their_mean_size": 16.3}}}]}